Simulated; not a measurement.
{"property": "how strain changes a hop's barrier", "host": "monoclinic ZrO2", "formula": "ZrO2", "defect": "an interstitial H", "symbol": "H_i", "method": "Plane-wave PAW DFT, in a supercell of 144 sites with one k-point away from Γ, Gaussian smearing of 0.01 eV and no symmetry, at 0 K and without vibrations, dispersion or spin–orbit coupling. The starts are the lowest form and the highest saddle of the lowest path for long-range travel that a search with elastic bands had found in r²SCAN, without strain and with an older build. r²SCAN relaxed the atoms to 0.005 eV/Å without strain, and to 0.01 at each strain of the series. The saddle, to twice those forces, came from a minimum-mode search that tested its curvature and order once but not its ends, and was mostly followed by relaxations across that mode and our own Newton steps along it. HSE06 and PBEsol each moved the atoms again, without strain. Each method has its own lattice and elastic constants, and its cutoff's middle is 570 eV in r²SCAN, 510 eV in HSE06 and 510 eV in PBEsol. Each relaxed cell was searched for lower electronic states. A strained one starts from the unstrained structure and magnetic order, so another form may come lower under strain. Dipoles come from the stress less the perfect supercell's, averaged over the defect's own symmetry. Charged formation energies have Kumagai and Oba's correction, with r²SCAN's static permittivity and its slope in the strain. Their dipoles take the band edge's own slope, in place of the program's estimated offset. A barrier is a plain difference of energies.", "known_error": "This kind missed its check against measurements. The main methods missed five measured migration volumes, all small, by 93% of their mean size on average. Only one was in a host with a gap, germanium, where r²SCAN has the right sign but over twice the size. No saddle's anisotropy was checked. A migration volume can depend on the supercell's size, mostly in oxides and Ge. In r²SCAN a larger supercell changed 13 of 77 migration volumes by over 10% and 0.5 Å³, with a median of 19% among those. Ten of them were among the 32 in oxides, and two among the five in Ge.", "definitions": "Strain and stress are positive in tension. The conventional cell's a lies along x and its b in the plane of x and y, and tensors are listed as xx, yy, zz, yz, xz and xy. The elastic dipole is minus the formation energy's slope in the strain, with the atoms' chemical potentials fixed. The relaxation volume is that energy's slope in the pressure, where 1 Å³ is 6.24 meV/GPa. It's the crystal's change of volume at a fixed number of sites. An atom's listed neighbours are only its nearest, and may leave out bonds that are over about a tenth longer. A charged defect's values depend on where its electrons go, and have the Fermi level tied to the valence band's top unless they name the conduction band. Where a strain splits either edge, dipoles and slopes take its mean. The barrier is the saddle's energy over the lowest form's, which needn't lie beside it, and leaves out the defect's formation. The migration dipole is the saddle's less the mean over the lowest form's orientations, and a positive migration volume means that pressure raises the barrier. Under biaxial strain the crystal is a film on the named plane with a free face, and under uniaxial stress a bar along the named direction with free sides, both by linear elasticity.", "notes": ["This charge needn't be the stable one at a given Fermi level.", "Without strain, one such path runs only within one plane, or any equivalent one, and the search found none as low that spreads further.", "At a biaxial strain of -2% in r²SCAN, the lowest form may have changed its form, as an atom moved 0.52 Å."], "host_crystal": {"space_group": "P2_1/c", "a_b_c_Å": {"r²SCAN": [5.153, 5.225, 5.33], "HSE06": [5.15, 5.197, 5.323], "PBEsol": [5.128, 5.211, 5.296]}, "β_in_r²SCAN_degrees": 99.4, "volume_per_atom_Å3": {"r²SCAN": 11.8, "HSE06": 11.71, "PBEsol": 11.63}, "bulk_modulus_GPa": {"r²SCAN": 176, "HSE06": 203, "PBEsol": 170}, "elastic_constants_in_r²SCAN_GPa": {"C11": 320, "C12": 175, "C13": 88, "C15": 48, "C22": 399, "C23": 166, "C25": -6, "C33": 248, "C35": 9, "C44": 86, "C46": -10, "C55": 89, "C66": 130}, "band_gap_eV": {"r²SCAN": 4.15, "HSE06": 5.3, "PBEsol": 3.59}, "gap_under_pressure_meV_per_GPa": {"r²SCAN": 0.8, "HSE06": -3.6, "PBEsol": 6.0}}, "lowest_form": {"charge": -1, "net_spin_μB": 0, "structure_in_r²SCAN": {"point_group_within_0.1_Å": "1", "in_words": "One H lies between the sites, with 2 Zr at 2.00 Å, 4 O at 2.16 to 2.25 Å and 1 Zr at 2.52 Å. The host's other largest moves are O by 0.37 Å.", "nearest_atoms_Å": ["H 0.00 0.00 0.00", "Zr -0.50 -0.10 1.94", "Zr -0.04 1.94 -0.51", "O 1.34 0.76 -1.51", "O -1.87 1.02 0.44", "O -1.25 -1.68 0.65", "O 0.61 1.59 1.48", "Zr -2.26 -0.53 -0.98"]}, "Bader_charges_and_volumes_in_r²SCAN": "H -0.50 e and 5.9 Å³; the perfect host's O -1.34 e and 12.7 Å³; the perfect host's Zr +2.69 e and 10.0 Å³", "elastic_dipole_eV": {"r²SCAN": [7.7, 1.3, 1.7, 2.4, -2.8, 0.1], "HSE06": [6.9, 1.8, -0.2, 2.3, -3.1, -0.3], "PBEsol": [7.9, 1.0, 3.5, 1.9, -3.7, -0.4]}, "relaxation_volume_Å3": {"r²SCAN": 4.6, "HSE06": 2.7, "PBEsol": 6.2}, "relaxation_volume_with_the_Fermi_level_at_the_conduction_band_Å3": {"r²SCAN": 4.5, "HSE06": 3.3, "PBEsol": 5.2}}, "saddle": {"charge": -1, "net_spin_μB": 0, "structure_in_r²SCAN": {"point_group_within_0.1_Å": "1", "in_words": "One H lies between the sites, with 2 Zr at 1.85 to 1.89 Å and 4 O at 1.96 to 2.13 Å. One O has 3 Zr at 2.04 to 2.24 Å and 1 H at 2.05 Å, and lies 0.61 Å from a site of O, which in the perfect crystal has 3 neighbours at a mean 2.09 Å. The host's other largest moves are O by 0.40 Å.", "nearest_atoms_Å": ["O -0.67 -0.15 0.76", "H 0.67 0.15 -0.76", "Zr 1.30 -0.93 0.62", "Zr -0.96 -0.49 -1.44", "O 0.05 1.11 -2.35", "Zr -1.55 1.66 1.12", "O 2.66 0.67 -0.58", "O 0.49 -1.94 -1.15"]}, "Bader_charges_and_volumes_in_r²SCAN": "H -0.45 e and 5.2 Å³; O -1.30 e and 12.3 Å³", "elastic_dipole_eV": {"r²SCAN": [7.1, 4.1, 3.1, -1.7, 0.0, -3.0], "HSE06": [6.8, 4.3, 1.7, -1.9, 0.1, -3.2], "PBEsol": [7.0, 3.7, 3.6, -1.5, -0.3, -2.8]}, "relaxation_volume_Å3": {"r²SCAN": 4.4, "HSE06": 3.2, "PBEsol": 4.9}, "relaxation_volume_with_the_Fermi_level_at_the_conduction_band_Å3": {"r²SCAN": 4.3, "HSE06": 3.8, "PBEsol": 3.9}}, "hop": {"largest_moves_between_its_ends": "H by (2.8, -2.6, -1.6) Å", "barrier_eV": {"r²SCAN": 1.49, "HSE06": 1.53, "PBEsol": 1.44}, "migration_dipole_eV": {"r²SCAN": [-0.6, 2.8, 1.4, -1.7, 2.8, -3.0], "HSE06": [-0.1, 2.5, 1.9, -1.9, 3.2, -3.2], "PBEsol": [-0.9, 2.7, 0.1, -1.5, 3.4, -2.8]}, "migration_volume_Å3": {"r²SCAN": -0.2, "HSE06": 0.4, "PBEsol": -1.3}, "slopes_of_the_barrier": {"meV_per_%_of_biaxial_strain": {"(0 0 1)": {"r²SCAN": 2, "HSE06": 7, "PBEsol": -6}}, "meV_per_%_of_strain_under_uniaxial_stress": {"[1 0 0]": {"r²SCAN": 34, "HSE06": 30, "PBEsol": 39}}}, "classical_rates_with_an_assumed_prefactor_of_1e13_per_s": {"at_400_°C": {"log10_of_hops_per_s": {"r²SCAN": 1.9, "HSE06": 1.6, "PBEsol": 2.2}, "factor_at_1_GPa_of_pressure": {"r²SCAN": 1.0, "HSE06": 0.95, "PBEsol": 1.1}, "range_of_the_methods_in_decades": 0.6}}}, "agreement_of_the_methods": "Each of the defect's volumes and slopes has 3 methods. Of the 6 that aren't close to zero, they differ on the sign of 1 (the migration volume), and their range is a median 36% of the largest size.", "series_in_r²SCAN": {"hydrostatic_pressure": {"volume_change_%": [-1.5, 0.0, 1.5], "pressure_GPa": [2.44, 0.0, -2.84], "lowest_form": {"mean_distance_from_H_to_its_2_nearest_Zr_Å": [1.982, 2.001, 2.027]}, "saddle": {"mean_distance_from_H_to_its_2_nearest_Zr_Å": [1.855, 1.87, 1.893]}, "barrier_eV": [1.48, 1.489, 1.484]}, "biaxial_strain_on_(0 0 1)": {"strain_%": [-2.0, -1.0, 0.0, 1.0, 2.0], "stress_GPa": [-7.99, -4.03, 0.0, 3.92, 7.67], "volume_change_per_unit_strain": 0.99, "lowest_form": {"mean_distance_from_H_to_its_2_nearest_Zr_Å": [2.236, 2.026, 2.001, 1.993, 1.988]}, "saddle": {"mean_distance_from_H_to_its_2_nearest_Zr_Å": [1.863, 1.865, 1.87, 1.876, 1.885]}, "barrier_eV": [1.54, 1.485, 1.489, 1.487, 1.477]}, "uniaxial_stress_along_[1 0 0]": {"strain_%": [-1.0, 0.0, 1.0], "stress_GPa": [-2.08, 0.0, 2.22], "volume_change_per_unit_strain": 0.52, "lowest_form": {"mean_distance_from_H_to_its_2_nearest_Zr_Å": [1.995, 2.001, 2.007]}, "saddle": {"mean_distance_from_H_to_its_2_nearest_Zr_Å": [1.861, 1.87, 1.878]}, "barrier_eV": [1.452, 1.489, 1.52]}}, "run_times": ["r²SCAN relaxation and search for lower states of the perfect supercell, in the DFT code (144 atoms): 147 s on 8 vCPUs (AMD EPYC).", "r²SCAN relaxation and search for lower states, in the DFT code, 2 runs (145 atoms): 244 to 255 s each on 8 vCPUs (AMD EPYC).", "r²SCAN relaxations and searches for lower states under strain of the perfect supercell, in the DFT code, 3 runs (144 atoms): 333 to 593 s each on 8 vCPUs (AMD EPYC).", "r²SCAN relaxations and searches for lower states under strain, in the DFT code (145 atoms): 3,603 s on 8 vCPUs (AMD EPYC).", "r²SCAN saddle search and search for lower states, in the DFT code (145 atoms): 904 s on 8 vCPUs (AMD EPYC).", "r²SCAN saddle searches and searches for lower states under strain, in the DFT code (145 atoms): 1,676 s on 8 vCPUs (AMD EPYC).", "HSE06 relaxation and search for lower states of the perfect supercell, in the DFT code (144 atoms): 37 s on one H200.", "HSE06 relaxation and search for lower states, in the DFT code (145 atoms): 38 s on one H200.", "HSE06 saddle search and search for lower states, in the DFT code (145 atoms): 36 s on one H200.", "PBEsol relaxation and search for lower states of the perfect supercell, in the DFT code (144 atoms): 89 s on 8 vCPUs (AMD EPYC).", "PBEsol relaxation and search for lower states, in the DFT code (145 atoms): 132 s on 8 vCPUs (Intel Xeon).", "PBEsol saddle search and search for lower states, in the DFT code (145 atoms): 91 s on 8 vCPUs (AMD EPYC)."]}